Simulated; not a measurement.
{"formula": "Pt2Cu3Au", "space_group": "P4/mmm", "property": "Mössbauer parameters", "of": {"nucleus": "197Au"}, "method": {"name": "r²SCAN", "program": "dft", "known_error": "Those of linear gold(I) were 11 to 38% too small, and those of square-planar gold(III) up to 1.9 mm/s off, most of all where the measured one is near zero."}, "notes": ["Spin–orbit coupling is left out, which can move the gradients at and beside Pt and Au. In our tests it moved some heavy elements' by next to nothing, and Bi's in Bi₂Se₃ by over half."], "structure": {"cell": {"a": 2.794, "c": 10.598}, "sites": [["Pt", "2g", 0, 0, 0.1638], ["Cu", "1c", 0.5, 0.5, 0], ["Cu", "2h", 0.5, 0.5, 0.3263], ["Au", "1b", 0, 0, 0.5]], "relaxed_in": "r²SCAN", "starting_structure": "a calculated one from the Alexandria database"}, "values": {"sites": {"Au": {"isomer_shift_mm_per_s": null, "quadrupole_splitting_mm_per_s": 0.83, "Vzz_1e21_V_per_m2": 7.84, "asymmetry": 0, "Vzz_axis": "along c"}}}, "ground_state": {"method": "r²SCAN", "program": "dft", "energy_above_hull_meV_per_atom": 10, "magnetic_order": "none"}, "notes_on_the_results": {"notes": ["The parameters are for atoms at rest. Velocities are for the γ ray of 77.3 keV. The splitting has the sign of eQVzz, for the ground level's tabulated quadrupole moment Q of +547 mb (Stone, IAEA, INDC(NDS)-0833, 2021).", "At Au the isomer shift comes out as +1.18 mm/s.", "By Löwdin's projections in the DFT code, Au's d orbitals hold 9.75 electrons, and dxy + dx²−y² − (dxz + dyz)/2 − dz² is −0.02, with z along the axis of Vzz. These counts move charge from anions to cations, so they compare only between sites with like neighbours, and to about 0.03 electron. A positive imbalance makes Vzz more positive, but uneven p orbitals, which aren't counted, often outweigh it.", "The isomer shift is against a source in Pt, from the density at the nucleus by a straight line that is fitted to the measured shifts of 12 sites. It misses those by nearly a fifth of their range, so the shift isn't given as a value."]}, "run_times": {"this_property": ["r²SCAN single point with electric field gradients (6 atoms, 4,840 k-points): 53 s on 4 vCPUs (Intel Xeon).", "r²SCAN single point with electric field gradients on a coarser k-mesh as a check (6 atoms, 2,312 k-points): 38 s on 4 vCPUs (Intel Xeon).", "r²SCAN single point (6 atoms, 1,014 k-points): 20 s on 4 vCPUs (AMD EPYC).", "Together these used 7.4 vCPU-minutes."]}}